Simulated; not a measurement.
{"formula": "Hf5AgSn3", "space_group": "P6_3/mcm", "property": "plasma frequency and Fermi velocity", "method": {"name": "r²SCAN", "program": "The DFT code and BoltzTraP2 26.3.1", "known_error": "In our tests on 28 metals, its plasma frequencies missed the measured ones by 13% in the median and were mostly too high, most of all in the magnets Fe and FeSn, at 1.7 and 2.6 times the measured."}, "notes": ["BoltzTraP2 interpolated the bands from 5632 irreducible k-points. The sums over the Fermi surface are at 300 K, without spin–orbit coupling. The plasma frequency is Drude's, unscreened. All electrons are taken to have one mean free path λ, which isn't calculated. Correlations that make electrons heavier are left out."], "values": {"plasma_frequency_eV": 2.8, "rms_fermi_velocity_1e5_m_per_s": 3.22, "resistivity_times_mean_free_path_1e-16_ohm_m2": 22.1, "lowest_plasma_frequency_eV": 1.7, "highest_plasma_frequency_eV": 4.2, "resistivity_times_mean_free_path_along_best_axis_1e-16_ohm_m2": 10.8, "resistivity_times_mean_free_path_along_worst_axis_1e-16_ohm_m2": 46.8}, "structure": {"cell": {"a": 8.632, "c": 5.859}, "sites": [["Hf", "4d", "1/3", "2/3", 0], ["Hf", "6g", 0.2846, 0, 0.25], ["Ag", "2b", 0, 0, 0], ["Sn", "6g", 0.6225, 0, 0.25]], "relaxed_in": "r²SCAN", "starting_structure": "a calculated one from the Materials Cloud three-dimensional crystals database, as copied in the data set Massive Atomic Diversity"}, "ground_state": {"method": "r²SCAN", "program": "dft", "energy_above_hull_meV_per_atom": 28, "magnetic_order": "none"}, "notes_on_the_results": {"notes": ["The plasma frequency is 1.70 eV in the ab plane and 4.20 along c, with a root mean square of 2.80. On their own k-mesh, these sums have 0.61 states per eV and atom at the Fermi level.", "The resistivity times λ is 46.8 × 10⁻¹⁶ Ω m² in the ab plane and 10.8 along c, with a harmonic mean of 22.1."]}, "run_times": {"this_property": ["r²SCAN single point with band energies, 18 runs (18 atoms, 175 k-points): from 17 s (bands at 35 k-points) to 3.3 min (bands at 1,127 k-points) on 16 vCPUs (AMD EPYC), summing to 31 min.", "BoltzTraP2, band interpolation and Boltzmann transport, 6 runs (18 atoms, 9 bands): from 2 s (35 irreducible k-points) to 37 s (2,093 irreducible k-points) on 4 vCPUs (AMD EPYC), summing to 56 s.", "BoltzTraP2, band interpolation and Boltzmann transport (18 atoms, 9 bands, 5,632 irreducible k-points): 3.8 min on 32 vCPUs (Intel Xeon).", "Together these used 10 vCPU-hours."]}}